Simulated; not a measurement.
{"case": "Pt in place of Co at the interface of CoSi₂(110) on Si(110)", "method": "The results below are calculated by density functional theory, and not measured. Each follows the name of its functional. The learned potential PET-MAD relaxed 120 starting structures. From its lowest and displacements of the best, r²SCAN in our DFT code (PAW, 500 eV, Gaussian smearing of 0.1 eV) relaxed 12 to 0.02 eV/Å on a shifted 3×3 k-mesh, and gave the listed sites' values on 6×5. The slab has a dipole correction. Its two ends are held, at the distance that PET-MAD's relaxation or else the clean cell gave, unless r²SCAN's stress across it was over 0.3 GPa and so reset that. HSE06, also in our DFT code, ran on the whole cell at r²SCAN's structures. Its value is its difference from r²SCAN on 4×3, added to r²SCAN's. Taking that on 3×3 instead moves the energies and shifts that are given by up to 0.01 eV. For 2 of HSE06's sites our DFT code warned that a state with a gap or unpaired electrons might lie lower, which wasn't pursued. Band edges are the bulk crystal's in the same functional, placed in the cell by the potential at its atoms. For the lower density, only each region's lowest site, and any undistorted rival of a distorted one, were relaxed again by r²SCAN in a wider cell, with spin where they had it and values on 3×3. The meshes leave a change of under about 0.03 eV between the densities unresolved. A site has spin only where a moment is given. Nothing has spin–orbit coupling.", "check_against_measurements": "This method failed its check against measurements: r²SCAN missed 14 segregation and partition energies at silicides and germanides by 0.46 eV (root mean square), against 0.28 eV for guessing zero, though nearly all of those rest on one study each and about half weren't at equilibrium. Its shifts at the lowest site missed 22 measured changes in the effective barrier, mostly at unknown densities of dopant, by 0.26 eV, against 0.29 eV for guessing no change, and had the right sign for only 11 of the 15 that were 0.1 eV or more. No measurement tested the segregation energy from the semiconductor's interior, which site is lowest, the barriers themselves, or any value in HSE06 or at the lower density.", "numerical_checks": "In 24 cases at contacts, r²SCAN single points in VASP came within 0.08 eV of our DFT code's for one segregation energy each and any shift, and a finer k-mesh moved those by up to 0.04 eV. A longer search found no lower site for that energy but for a form of Se in Si that only a dense sheet can take. A slab thinner by a fifth moved four dopants' energies at one contact by up to 0.07 eV from the semiconductor's interior and 0.13 eV from the metal's.", "limits": "This is one ordered interface at 0 K, with one dopant atom in each cell. It has no steps, dislocations, vacancies, clusters or second phases, which can dominate a real sample, and nothing tests whether so much of the dopant would dissolve.", "interface": "Calculated figures here are r²SCAN's, unless another method is named. CoSi₂ (fluorite type, space group Fm-3m, with a = 5.32 Å before straining) is laid with its (110) face on Si(110), and its [0 0 1] direction along the semiconductor's [0 0 1]. The semiconductor has r²SCAN's own lattice, and the contact is strained to fit it, by +2.4% both along that direction and across it. That leaves it under a mean tension of 4.4 GPa, which a relaxed film lacks. That stress lowers a dopant's energy inside the contact by about 0.14 eV for each 5 Å³ that it adds, and does the opposite for one that shrinks the crystal. The Si ends in a plane of 6 Si. The next plane has 6 Si and 3 Co, and the one over it 6 Si and 3 Co. The bonds from the semiconductor to the contact, up to 1.2 times the sum of the covalent radii, are 3 Si–Si of 2.34 Å and 3 Si–Co of 2.32 Å. The slab has 29 Å of the semiconductor under 15 Å of the contact. The contact's far face is held on the strained crystal's sites, and is bare. Hydrogen closes every bond of the semiconductor's far face. The learned potential PET-MAD searched over where each crystal ends and how the two lie, with single atoms of Co and Si added or removed, and r²SCAN relaxed 7 of its lowest structures. The lowest of those was taken. Short anneals with that potential then found no lower arrangement of the same atoms. The search may have missed a lower structure, and kept only abrupt ones, so any mixing or further reaction of the two crystals is left out. The structure wasn't compared with a measured one.", "definitions": "The segregation energy is that of the cell with Pt on the lowest site found at the interface, less that with it on the lowest found in one side's interior, both in place of Co. It is negative where the dopant prefers the interface, which reaches from about 3.9 Å under the boundary to 3.7 Å over it. The boundary is the height at which Si, below, meets CoSi₂. The energies in sites count from that lowest site at the interface. Every cell is neutral and has one dopant, so in an interior too the dopants form a sheet. Its carriers can pass to the other side, 1 to 2 nm away, so that reference isn't a bulk crystal's at a set Fermi level. The shift is the doped cell's barrier for electrons less the clean cell's, from the electrostatic potential at the deep atoms of each side, so that it includes any band bending in the first 1 to 2 nm. The barrier for holes changes by as much the other way. A barrier lies between the Fermi level and a band edge of bulk Si, and is negative where the Fermi level is in that band. Pt was also tried in place of Si or as an interstitial, with DFT only where the potential put that near the lowest. Sites that replace different atoms are compared at the chemical potentials that the crystals Si and CoSi₂ set.", "warnings": ["In r²SCAN the fit leaves CoSi₂ under a mean tension of 4.4 GPa, which can move a misfitting dopant's energy there by tenths of an eV from a relaxed film's."], "dopant_density_in_1e14_per_cm2": 1.59, "segregation_energy_eV": {"from the interior of CoSi₂": {"r2SCAN": -0.14, "HSE06": -0.06}}, "electron_barrier_shift_eV": {"r2SCAN": -0.01, "HSE06": -0.01}, "lowest_site_at_the_interface": {"relaxed_in": "r2SCAN", "place": "the first atomic layer of CoSi₂", "sort": "in place of Co", "height_over_the_boundary_A": 0.8, "neighbours": "7 Si at 2.39 to 2.53 Å", "replaces_atom": 92}, "barriers_eV": {"r2SCAN": {"clean": {"for electrons": 0.33, "for holes": 0.45}, "doped": {"for electrons": 0.32, "for holes": 0.46}}, "HSE06": {"clean": {"for electrons": 0.45, "for holes": 0.7}, "doped": {"for electrons": 0.44, "for holes": 0.71}}}, "at_a_lower_density_in_r2SCAN": {"dopant_density_in_1e14_per_cm2": 0.8, "segregation_energy_eV": {"from the interior of CoSi₂": -0.11}, "electron_barrier_shift_eV": -0.01, "neighbours_at_the_interface": "7 Si at 2.38 to 2.52 Å"}, "over_all_sorts_of_site_in_r2SCAN": {"lowest_sort": {"at the interface": "in place of Co", "inside Si": "in place of Si", "inside CoSi₂": "in place of Co"}, "segregation_energy_eV": {"from the interior of Si": -2.09, "from the interior of CoSi₂": -0.14}, "electron_barrier_shift_eV": -0.01}, "sites": [{"relaxed_in": "r2SCAN", "place": "the interior of Si", "sort": "in place of Si", "height_over_the_boundary_A": -16.5, "neighbours": "4 Si at 2.33 to 2.34 Å", "replaces_atom": 45, "counts_as_the_interface": false, "energy_eV": {"r2SCAN": 2.09}}, {"relaxed_in": "r2SCAN", "place": "the first atomic layer of CoSi₂", "sort": "in place of Co", "height_over_the_boundary_A": 0.8, "neighbours": "7 Si at 2.39 to 2.53 Å", "replaces_atom": 92, "counts_as_the_interface": true, "energy_eV": {"r2SCAN": 0.0, "HSE06": 0.0}, "electron_barrier_shift_eV": {"r2SCAN": -0.01, "HSE06": -0.01}}, {"relaxed_in": "r2SCAN", "place": "the second atomic layer of CoSi₂", "sort": "in place of Co", "height_over_the_boundary_A": 2.7, "neighbours": "8 Si at 2.40 to 2.50 Å", "replaces_atom": 94, "counts_as_the_interface": true, "energy_eV": {"r2SCAN": 0.44}, "electron_barrier_shift_eV": {"r2SCAN": -0.01}}, {"relaxed_in": "r2SCAN", "place": "the interior of CoSi₂", "sort": "in place of Co", "height_over_the_boundary_A": 10.1, "neighbours": "8 Si at 2.45 to 2.49 Å", "replaces_atom": 136, "counts_as_the_interface": false, "energy_eV": {"r2SCAN": 0.14, "HSE06": 0.06}}], "change_in_an_electrons_potential_energy": {"about": "In r²SCAN, with the dopant on that lowest site: the median over the other atoms in slices of 4 Å, against the deep atoms of Si.", "height_over_the_boundary_A": [-30, -26, -21, -17, -13, -10, -6, -2, 2, 6, 10, 15], "eV": [0.0, 0.0, 0.0, 0.0, 0.0, 0.0, 0.0, -0.01, -0.05, -0.01, 0.01, 0.01]}, "structures": {"about": "Cartesian positions in Å, both relaxed in r²SCAN. The doped one has the lowest site at the interface, and began from PET-MAD's relaxed structure. Atoms count from 1.", "cell": [[3.8496, 5.4442, 0.0], [-7.6993, 5.4442, 0.0], [0.0, 0.0, 59.6673]], "boundary_z": 37.56, "held_atoms": [1, 2, 3, 4, 13, 14, 15, 16, 25, 26, 27, 28, 37, 38, 39, 40, 41, 42, 142, 143, 144, 145, 146, 147, 160, 161, 162, 163, 164, 165, 178, 179, 180, 181, 182, 183], "clean": ["Si -1.931 8.171 7.786", "Si -3.855 4.066 7.786", "Si -3.855 5.439 9.695", "Si -1.931 6.798 9.695", "Si -1.931 8.159 11.618", "Si -3.856 4.076 11.617", "Si -3.856 5.435 13.541", "Si -1.931 6.797 13.541", "Si -1.932 8.156 15.465", "Si -3.856 4.073 15.465", "Si -3.857 5.433 17.390", "Si -1.932 6.794 17.390", "Si 1.919 2.726 7.786", "Si -3.856 9.510 7.786", "Si 3.844 5.439 9.695", "Si -5.780 6.798 9.695", "Si 1.919 2.715 11.618", "Si -3.856 9.520 11.617", "Si 3.843 5.435 13.541", "Si -5.781 6.797 13.541", "Si 1.918 2.712 15.465", "Si -3.856 9.518 15.465", "Si 3.842 5.433 17.390", "Si -5.782 6.794 17.390", "Si -1.930 2.726 7.786", "Si -0.006 4.066 7.786", "Si -0.006 5.439 9.695", "Si 1.919 6.798 9.695", "Si -1.931 2.715 11.617", "Si -0.006 4.075 11.617", "Si -0.007 5.435 13.541", "Si 1.918 6.797 13.540", "Si -1.932 2.712 15.465", "Si -0.007 4.073 15.465", "Si -0.007 5.433 17.390", "Si 1.918 6.794 17.390", "H -1.930 7.303 6.570", "H -3.856 4.933 6.570", "H -5.779 7.303 6.570", "H -3.856 10.378 6.570", "H -1.930 1.859 6.569", "H -0.006 4.934 6.570", "Si -1.933 8.154 19.315", "Si -3.857 4.071 19.314", "Si -3.858 5.431 21.239", "Si -1.933 6.792 21.240", "Si -1.933 8.152 23.165", "Si -3.858 4.069 23.162", "Si -3.859 5.429 25.087", "Si -1.934 6.790 25.090", "Si -1.934 8.149 27.016", "Si -3.859 4.066 27.010", "Si -3.859 5.426 28.933", "Si -1.934 6.787 28.943", "Si -1.935 8.147 30.871", "Si -3.859 4.063 30.853", "Si 1.917 2.710 19.315", "Si -3.857 9.515 19.314", "Si 3.841 5.431 21.239", "Si -5.782 6.792 21.240", "Si 1.916 2.708 23.165", "Si -3.858 9.513 23.162", "Si 3.841 5.429 25.087", "Si -5.783 6.790 25.090", "Si 1.915 2.705 27.016", "Si -3.859 9.511 27.010", "Si 3.840 5.426 28.933", "Si -5.784 6.787 28.943", "Si 1.915 2.703 30.871", "Si -3.859 9.507 30.853", "Si -1.933 2.710 19.315", "Si -0.008 4.071 19.314", "Si -0.008 5.431 21.239", "Si 1.917 6.792 21.240", "Si -1.933 2.708 23.165", "Si -0.008 4.069 23.162", "Si -0.009 5.429 25.087", "Si 1.916 6.790 25.090", "Si -1.934 2.705 27.016", "Si -0.009 4.066 27.010", "Si -0.010 5.426 28.933", "Si 1.915 6.787 28.943", "Si -1.935 2.703 30.871", "Si -0.010 4.063 30.853", "Si -3.861 5.427 32.769", "Si -1.935 6.786 32.802", "Si -1.937 8.145 34.738", "Si -3.861 4.051 34.671", "Si -3.864 5.401 36.583", "Si -1.937 6.866 36.732", "Si -3.852 9.702 38.624", "Co -1.927 8.334 38.517", "Si -3.853 7.217 38.647", "Co -3.852 5.763 40.330", "Si -5.778 4.417 40.329", "Si -5.775 7.059 40.430", "Co -1.929 8.495 42.187", "Si -3.858 7.157 42.209", "Si -3.851 9.812 42.200", "Si 3.839 5.427 32.769", "Si -5.785 6.786 32.802", "Si 1.913 2.701 34.737", "Si -3.861 9.495 34.671", "Si -3.865 10.845 36.583", "Si -5.787 6.866 36.732", "Si -0.002 4.258 38.624", "Co 1.922 2.890 38.517", "Si -0.003 1.773 38.647", "Co -0.002 0.319 40.330", "Si 1.921 4.417 40.329", "Si -1.925 1.615 40.430", "Co 1.920 3.050 42.187", "Si -0.008 1.713 42.209", "Si -0.002 4.367 42.200", "Si -0.011 5.427 32.769", "Si 1.914 6.786 32.802", "Si -1.937 2.701 34.737", "Si -0.012 4.051 34.671", "Si -0.015 5.401 36.582", "Si -1.938 1.421 36.732", "Si -3.852 4.258 38.624", "Co -1.927 2.890 38.517", "Si -0.003 7.217 38.647", "Co -0.002 5.763 40.330", "Si -1.928 4.417 40.329", "Si -1.926 7.059 40.430", "Co -1.929 3.050 42.187", "Si -0.008 7.157 42.209", "Si -3.851 4.367 42.200", "Co -0.007 5.763 44.041", "Si -1.934 4.454 44.033", "Si -1.929 7.079 44.030", "Co -1.931 3.039 45.856", "Si -0.009 7.176 45.861", "Si -3.854 4.348 45.863", "Co -0.009 5.762 47.708", "Si -1.936 4.451 47.682", "Si -1.931 7.069 47.681", "Co -1.935 3.035 49.510", "Si -0.013 7.189 49.512", "Si -3.857 4.328 49.501", "Co -0.012 5.755 51.332", "Si -1.937 4.436 51.332", "Si -1.937 7.074 51.332", "Co -1.938 3.033 53.167", "Si -0.013 7.158 53.167", "Si -3.863 4.352 53.167", "Co -0.007 0.319 44.040", "Si 1.915 4.454 44.033", "Si -1.929 1.635 44.030", "Co 1.919 3.039 45.857", "Si -0.008 1.732 45.861", "Si -0.005 4.348 45.863", "Co -0.009 0.318 47.708", "Si 1.913 4.451 47.682", "Si -1.931 1.625 47.681", "Co 1.914 3.035 49.510", "Si -0.013 1.745 49.512", "Si -0.007 4.328 49.501", "Co -0.012 0.311 51.332", "Si 1.913 4.436 51.332", "Si -1.937 1.630 51.332", "Co 1.912 3.033 53.167", "Si -0.013 1.714 53.167", "Si -0.013 4.352 53.167", "Co -3.856 5.763 44.041", "Si -5.784 4.454 44.033", "Si -5.779 7.079 44.030", "Co -1.931 8.483 45.856", "Si -3.858 7.176 45.861", "Si -3.855 9.793 45.863", "Co -3.858 5.762 47.708", "Si -5.786 4.451 47.682", "Si -5.780 7.069 47.681", "Co -1.935 8.480 49.510", "Si -3.863 7.190 49.512", "Si -3.857 9.772 49.501", "Co -3.862 5.755 51.332", "Si -5.787 4.436 51.332", "Si -5.787 7.074 51.332", "Co -1.938 8.477 53.167", "Si -3.863 7.158 53.167", "Si -3.863 9.796 53.167"], "doped": ["Si -1.931 8.171 7.674", "Si -3.855 4.066 7.674", "Si -3.855 5.439 9.583", "Si -1.931 6.798 9.583", "Si -1.931 8.161 11.506", "Si -3.855 4.077 11.506", "Si -3.855 5.439 13.430", "Si -1.930 6.801 13.430", "Si -1.931 8.162 15.355", "Si -3.855 4.079 15.356", "Si -3.856 5.440 17.281", "Si -1.931 6.802 17.281", "Si 1.919 2.726 7.674", "Si -3.855 9.510 7.674", "Si 3.844 5.439 9.583", "Si -5.780 6.798 9.583", "Si 1.919 2.716 11.506", "Si -3.855 9.522 11.506", "Si 3.844 5.439 13.431", "Si -5.780 6.801 13.431", "Si 1.919 2.717 15.356", "Si -3.855 9.523 15.356", "Si 3.844 5.440 17.281", "Si -5.780 6.802 17.282", "Si -1.930 2.726 7.674", "Si -0.006 4.066 7.674", "Si -0.006 5.439 9.583", "Si 1.919 6.798 9.583", "Si -1.930 2.716 11.506", "Si -0.006 4.078 11.506", "Si -0.006 5.439 13.431", "Si 1.919 6.801 13.431", "Si -1.931 2.717 15.356", "Si -0.006 4.079 15.356", "Si -0.006 5.440 17.282", "Si 1.919 6.802 17.282", "H -1.930 7.303 6.458", "H -3.856 4.933 6.458", "H -5.779 7.303 6.458", "H -3.856 10.378 6.458", "H -1.930 1.859 6.457", "H -0.006 4.934 6.458", "Si -1.931 8.163 19.206", "Si -3.856 4.080 19.206", "Si -3.856 5.442 21.131", "Si -1.931 6.803 21.131", "Si -1.931 8.164 23.055", "Si -3.856 4.081 23.056", "Si -3.856 5.443 24.980", "Si -1.931 6.804 24.980", "Si -1.932 8.166 26.903", "Si -3.857 4.083 26.904", "Si -3.857 5.444 28.826", "Si -1.932 6.805 28.826", "Si -1.933 8.167 30.747", "Si -3.857 4.080 30.746", "Si 1.919 2.719 19.208", "Si -3.855 9.525 19.207", "Si 3.843 5.442 21.133", "Si -5.780 6.803 21.134", "Si 1.919 2.720 23.060", "Si -3.856 9.526 23.058", "Si 3.843 5.443 24.984", "Si -5.781 6.805 24.986", "Si 1.918 2.721 26.914", "Si -3.856 9.527 26.909", "Si 3.843 5.445 28.834", "Si -5.781 6.806 28.842", "Si 1.919 2.723 30.772", "Si -3.857 9.530 30.758", "Si -1.931 2.719 19.208", "Si -0.006 4.080 19.207", "Si -0.006 5.442 21.132", "Si 1.919 6.803 21.134", "Si -1.931 2.720 23.060", "Si -0.006 4.082 23.058", "Si -0.006 5.443 24.983", "Si 1.919 6.805 24.987", "Si -1.931 2.722 26.914", "Si -0.006 4.084 26.909", "Si -0.005 5.446 28.833", "Si 1.920 6.807 28.843", "Si -1.930 2.725 30.772", "Si -0.004 4.086 30.758", "Si -3.859 5.444 32.662", "Si -1.935 6.801 32.667", "Si -1.942 8.168 34.581", "Si -3.872 4.070 34.567", "Si -3.879 5.427 36.476", "Si -1.929 6.789 36.481", "Si -3.959 9.757 38.557", "Pt -1.932 8.315 38.381", "Si -3.993 7.132 38.593", "Co -3.851 5.747 40.307", "Si -5.788 4.453 40.360", "Si -5.794 7.068 40.419", "Co -1.936 8.485 42.169", "Si -3.873 7.149 42.200", "Si -3.863 9.801 42.194", "Si 3.840 5.452 32.679", "Si -5.779 6.805 32.704", "Si 1.928 2.716 34.641", "Si -3.860 9.527 34.589", "Si -3.872 10.884 36.508", "Si -5.804 6.908 36.656", "Si -0.005 4.280 38.564", "Co 1.885 2.892 38.487", "Si -0.013 1.765 38.643", "Co -0.018 0.302 40.316", "Si 1.901 4.398 40.320", "Si -1.923 1.623 40.425", "Co 1.912 3.041 42.183", "Si -0.015 1.703 42.204", "Si -0.004 4.363 42.200", "Si -0.003 5.451 32.678", "Si 1.918 6.816 32.710", "Si -1.935 2.739 34.645", "Si 0.010 4.068 34.582", "Si 0.020 5.415 36.497", "Si -1.921 1.480 36.651", "Si -3.758 4.311 38.539", "Co -1.905 2.899 38.487", "Si 0.127 7.125 38.595", "Co -0.010 5.754 40.317", "Si -1.920 4.387 40.311", "Si -1.930 6.989 40.495", "Co -1.931 3.048 42.184", "Si 0.000 7.153 42.204", "Si -3.854 4.358 42.191", "Co -0.008 5.763 44.033", "Si -1.937 4.452 44.030", "Si -1.935 7.079 44.022", "Co -1.933 3.036 45.850", "Si -0.011 7.172 45.857", "Si -3.858 4.347 45.856", "Co -0.010 5.759 47.703", "Si -1.938 4.448 47.677", "Si -1.933 7.065 47.681", "Co -1.937 3.035 49.507", "Si -0.015 7.185 49.510", "Si -3.859 4.328 49.500", "Co -0.012 5.755 51.332", "Si -1.937 4.436 51.332", "Si -1.937 7.074 51.332", "Co -1.938 3.033 53.167", "Si -0.013 7.158 53.167", "Si -3.863 4.352 53.167", "Co -0.010 0.309 44.030", "Si 1.910 4.444 44.030", "Si -1.928 1.629 44.027", "Co 1.914 3.032 45.853", "Si -0.012 1.725 45.855", "Si -0.008 4.348 45.856", "Co -0.012 0.313 47.701", "Si 1.911 4.448 47.677", "Si -1.933 1.623 47.680", "Co 1.912 3.035 49.507", "Si -0.015 1.740 49.508", "Si -0.010 4.328 49.499", "Co -0.012 0.311 51.332", "Si 1.913 4.436 51.332", "Si -1.937 1.630 51.332", "Co 1.912 3.033 53.167", "Si -0.013 1.714 53.167", "Si -0.013 4.352 53.167", "Co -3.864 5.757 44.028", "Si -5.789 4.438 44.027", "Si -5.786 7.070 44.026", "Co -1.934 8.476 45.853", "Si -3.861 7.169 45.854", "Si -3.859 9.787 45.856", "Co -3.861 5.759 47.703", "Si -5.788 4.447 47.677", "Si -5.784 7.064 47.680", "Co -1.937 8.480 49.508", "Si -3.865 7.185 49.510", "Si -3.859 9.773 49.500", "Co -3.862 5.755 51.332", "Si -5.787 4.436 51.332", "Si -5.787 7.074 51.332", "Co -1.938 8.477 53.167", "Si -3.863 7.158 53.167", "Si -3.863 9.796 53.167"]}, "run_times": ["r²SCAN relaxation in our DFT code, 16 runs (183 to 366 atoms): 172 to 619 s each on 16 vCPUs (AMD EPYC).", "search of the dopant's sites with the learned potential PET-MAD (183 atoms): 382 s on 16 vCPUs (Intel Xeon).", "r²SCAN single point in our DFT code, 14 runs (2 to 183 atoms): 3 to 1,222 s each on 16 vCPUs (AMD EPYC).", "HSE06 single point in our DFT code, 6 runs (183 atoms): 325 to 467 s each on 32 vCPUs (AMD EPYC).", "r²SCAN relaxation in our DFT code, 2 runs (366 atoms): 332 to 370 s each on 32 vCPUs (AMD EPYC).", "r²SCAN single point in our DFT code, 3 runs (366 atoms): 238 to 474 s each on 32 vCPUs (AMD EPYC).", "r²SCAN band edges of a bulk crystal in our DFT code, 2 runs (2 atoms): 5 s each on 16 vCPUs (AMD EPYC).", "HSE06 band edges of a bulk crystal in our DFT code (2 atoms): 7 s on 16 vCPUs (AMD EPYC)."]}